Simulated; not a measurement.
{"formula": "AuAlS2", "space_group": "C2/c", "property": "Bader charges", "method": {"name": "r²SCAN+rVV10, with Bader's analysis of the density", "program": "our DFT code", "known_error": "In our tests on over 100 crystals, our DFT code's and VASP's mean charges of an element differed by 0.01 e in the median, and by about 0.3 e at most, in perchlorates, where our DFT code's match a calculation with all the electrons."}, "notes": ["A Bader charge is not an oxidation state: in a salt it's usually smaller, and in an alloy it also counts how the atoms share the space.", "Our own script averages the atoms' charges, and gives any maximum of the density on a bond between two like atoms of a non-metal or metalloid to those atoms.", "The values leave out spin–orbit coupling.", "The remaining notes are on the crystal's structure and ground state.", "The gap in r²SCAN+rVV10 is typically 20 to 30% too narrow, by our tests.", "With spin–orbit coupling a gap in r²SCAN+rVV10 is usually too narrow, so it needn't be nearer the real one than the gap without."], "values": {"mean_charges_e": {"Au": 0.17, "Al": 2.34, "S": -1.25}, "mean_basin_volumes_Å3": {"Au": 29.5, "Al": 5.3, "S": 32.2}}, "structure": {"cell": {"a": 7.744, "b": 10.237, "c": 5.894, "beta": 120.46}, "sites": [["Au", "4e", 0, 0.0834, 0.25], ["Al", "4e", 0, 0.4859, 0.25], ["S", "8f", 0.1714, 0.3758, 0.6325]], "relaxed_in": "r²SCAN+rVV10", "starting_structure": "a calculated one from the Alexandria database"}, "ground_state": {"method": "r²SCAN+rVV10", "program": "our DFT code", "energy_above_hull_meV_per_atom": 159, "magnetic_order": "none"}, "notes_on_the_results": {"notes": ["The remaining notes are on the crystal's structure and ground state.", "The crystal's relaxation began in space group P-1 with 8 atoms in the primitive cell, and ended within 0.03 Å of the higher symmetry of space group C2/c.", "The crystal lies 159 meV per atom above another structure of this formula, one from OQMD in space group R-3m."]}, "run_times": {"this_property": ["Our DFT code, r²SCAN+rVV10 single point with Bader charges (8 atoms, 210 k-points): 8 s on 16 vCPUs (Intel Xeon)."]}}